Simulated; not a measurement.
{"formula": "ZnAlAsSe", "space_group": "R3m", "property": "Bader charges", "method": {"name": "r²SCAN, with Bader's analysis of the density", "program": "our DFT code", "known_error": "In our tests on over 100 crystals, our DFT code's and VASP's mean charges of an element differed by 0.01 e in the median, and by about 0.3 e at most, in perchlorates, where our DFT code's match a calculation with all the electrons."}, "notes": ["A Bader charge is not an oxidation state: in a salt it's usually smaller, and in an alloy it also counts how the atoms share the space.", "Our own script averages the atoms' charges, and gives any maximum of the density on a bond between two like atoms of a non-metal or metalloid to those atoms.", "The remaining notes are on the crystal's structure and ground state.", "The gap in r²SCAN is typically 20 to 30% too narrow, by our tests."], "structure": {"cell": {"a": 4.011, "c": 19.63}, "sites": [["Zn", "3a", 0, 0, 0], ["Al", "3a", 0, 0, 0.496], ["As", "3a", 0, 0, 0.1234], ["Se", "3a", 0, 0, 0.6205]], "relaxed_in": "r²SCAN", "starting_structure": "a calculated one, made by putting other elements into a structure from the Materials Project or the Crystallography Open Database and relaxing it with the learned potential PET-OMat"}, "values": {"mean_charges_e": {"Zn": 0.76, "Al": 2.12, "As": -1.8, "Se": -1.08}, "mean_basin_volumes_Å3": {"Zn": 15.2, "Al": 7.1, "As": 36.7, "Se": 32.2}}, "ground_state": {"method": "r²SCAN", "program": "our DFT code", "energy_above_hull_meV_per_atom": 1, "magnetic_order": "none"}, "run_times": {"this_property": ["Our DFT code, r²SCAN single point with Bader charges (4 atoms, 500 k-points): 5 s on 4 vCPUs (AMD EPYC)."]}}